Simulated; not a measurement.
{"formula": "TiVNi", "space_group": "P4/nmm", "property": "Bader charges", "method": {"name": "r²SCAN, with Bader's analysis of the density", "program": "our DFT code", "known_error": "In our tests on over 100 crystals, our DFT code's and VASP's mean charges of an element differed by 0.01 e in the median, and by about 0.3 e at most, in perchlorates, where our DFT code's match a calculation with all the electrons."}, "notes": ["A Bader charge is not an oxidation state: in a salt it's usually smaller, and in an alloy it also counts how the atoms share the space.", "Our own script averages the atoms' charges, and gives any maximum of the density on a bond between two like atoms of a non-metal or metalloid to those atoms.", "Electrons between the atoms, as in an electride, count as an atom's unless the density has a maximum there."], "caution": "The crystal's structure or ground state is in some doubt; see the notes after the results.", "structure": {"origin_choice": 2, "cell": {"a": 3.092, "c": 8.417}, "sites": [["Ti", "2c", 0.25, 0.25, 0.227], ["V", "2c", 0.25, 0.25, 0.5708], ["Ni", "2c", 0.25, 0.25, 0.9162]], "relaxed_in": "r²SCAN", "starting_structure": "a calculated one from the Alexandria database"}, "values": {"mean_charges_e": {"Ti": 1.19, "V": -0.24, "Ni": -0.95}, "mean_basin_volumes_Å3": {"Ti": 10.4, "V": 14.7, "Ni": 15.1}}, "ground_state": {"method": "r²SCAN", "program": "our DFT code", "energy_above_hull_meV_per_atom": 57, "magnetic_order": "antiferromagnetic"}, "notes_on_the_results": {"notes": ["The remaining notes are on the crystal's structure and ground state.", "Only some starts reach its moments, and DFT often gives such a metal moments that the real one lacks, so this one's may not be real."]}, "run_times": {"this_property": ["Our DFT code, r²SCAN single point with Bader charges (12 atoms, 512 k-points, spin-polarised): 34 s on 16 vCPUs (AMD EPYC)."]}}